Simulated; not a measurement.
{"formula": "Ca2Au3GaAl4", "space_group": "P-4m2", "property": "orbital make-up of the electronic states", "method": {"name": "r²SCAN, with Löwdin's projections of the states", "program": "our DFT code", "known_error": "In our tests on 61 crystals, our DFT code and VASP agreed within 0.05 eV on a centre and 1 point on a share nine times in ten, but another choice of orbitals often changes a share by 10 to 60% of itself, and typically moves a centre by 0.1 eV, or by 0.3 for an early metal's d and 0.7 for a metal's p."}, "notes": ["Our DFT code projects the states on free atoms' orbitals, made orthogonal by Löwdin's method, and our own script averages over energy, so counts and shares are approximate.", "A shell's centre is the mean energy of the middle 80% of its filled states, over all its element's atoms, and its marks are the means around their 10% and 90% points. Its count includes its share of the bonds, so a formally empty shell has one too.", "Energies are from the Fermi level, and states are counted down to −12 eV, or −17 for Ga 4s, Ga 4p and Al 3p. A shell may have gaps between its marks, so its centre is a mean and needn't be a level. Weight in a distant band can pull a mark far out, and the centre too.", "Densities of states are of both spins, and are converged to about 5%, except beside narrow peaks and in dips. Those at the Fermi level are averaged over about 0.1 eV, so beside a steep edge they take in its tail.", "The rest of the states lies in shells that aren't named, such as most elements' outer s, or in no orbital, as between the atoms. Most metals' empty p shells aren't projected on, so their neighbours' counts and shares take in part of that weight.", "The empty d shell of Ca is projected on for the shares, and not for the counts.", "The d shell of Ca is wide enough to take in part of the neighbours' states, so its weight at the Fermi level can be too high.", "These states are calculated without spin–orbit coupling, which would split Au 5d."], "structure": {"cell": {"a": 4.303, "c": 10.795}, "sites": [["Ca", "2g", 0, 0.5, 0.2482], ["Au", "1a", 0, 0, 0], ["Au", "2g", 0, 0.5, 0.6326], ["Ga", "1b", 0.5, 0.5, 0], ["Al", "1c", 0.5, 0.5, 0.5], ["Al", "1d", 0, 0, 0.5], ["Al", "2g", 0, 0.5, 0.8641]], "relaxed_in": "r²SCAN", "starting_structure": "a calculated one from the Alexandria database"}, "values": {"filled_shells": {"Au 5d": {"electrons_per_atom": 9.6, "centre_eV": -5.57, "lower_mark_eV": -6.5, "upper_mark_eV": -4.4}, "Ga 4s": {"electrons_per_atom": 1.1, "centre_eV": -6.7, "lower_mark_eV": -9.5, "upper_mark_eV": -2.0}, "Ga 4p": {"electrons_per_atom": 2.6, "centre_eV": -3.38, "lower_mark_eV": -7.4, "upper_mark_eV": -0.7}, "Al 3p": {"electrons_per_atom": 2.5, "centre_eV": -3.21, "lower_mark_eV": -7.3, "upper_mark_eV": -0.4}}, "states_at_the_fermi_level_per_eV_per_atom": 0.41, "mean_states_per_eV_per_atom_in_ranges_from_the_fermi_level": {"−1.5 to 0 eV": 0.4, "−0.3 to 0 eV": 0.41, "0 to 0.3 eV": 0.39, "0 to 1.5 eV": 0.31}, "shares_at_the_fermi_level_percent": {"Al 3p": 46, "Ca 3d": 21, "Ga 4p": 7, "Au 5d": 7, "Ga 4s": 1, "the rest": 18}, "states_at_the_fermi_level_per_eV_per_atom_of_its_element": {"Ca 3d": 0.43, "Au 5d": 0.094, "Ga 4s": 0.053, "Ga 4p": 0.29, "Al 3p": 0.47}}, "ground_state": {"method": "r²SCAN", "program": "our DFT code", "energy_above_hull_meV_per_atom": 25, "magnetic_order": "none"}, "notes_on_the_results": {"notes": ["Within 1.5 eV of the Fermi level the density of states, per eV and atom and averaged over about 0.1 eV, is highest (0.48) at −0.50 eV. Within 1.5 eV of the Fermi level it is lowest (0.23) at +1.40 eV."]}, "run_times": {"this_property": ["Our DFT code, r²SCAN single point with density of states, 2 runs (10 atoms, 256 k-points, 1,350-point k-mesh for the density of states): 18 to 20 s each on 16 vCPUs (AMD EPYC).", "Of these, the runs added for the analysis of the shells (methods run: r²SCAN) used 5.3 vCPU-minutes.", "Of these, the runs added for the analysis of the Fermi level (methods run: r²SCAN) used 4.8 vCPU-minutes.", "A calculation may also rest on runs that weren't added for it."]}}